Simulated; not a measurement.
{"formula": "SmRh2", "space_group": "Fd-3m", "property": "relaxed structure and ground state", "method": {"name": "BLYP", "program": "our DFT code", "in_general": "The crystal is relaxed with density functional theory in our DFT code, a plane-wave PAW code, using BLYP, a GGA functional, with spin. DFT starts from a learned potential's guess (PET-MAD or PET-OMat) where that lies near the starting structure, and from the starting structure too where the guess goes far. A few collinear magnetic orders are tried wherever a moment survives, and the relaxation keeps the starting symmetry unless such an order lowers it. All this is at 0 K, for perfectly ordered crystals, without zero-point energy, spin–orbit coupling, a Hubbard U or long-range dispersion forces.", "caveats": ["Holding 4f in the core can leave false steps in formation energy against La and Lu, which keep it in the valence. We haven't measured them in BLYP. A frozen 4f shell overstates the lanthanides' contraction. In our r²SCAN tests against measured cells, insulators' volumes were typically 2% too large with Pr or Nd and 1 to 2% too small with Dy to Tm, against 0.5% too large with Y, La or Lu.", "Our PAW files hold the 4f electrons of Sm in the core, as those of a trivalent ion, so its 4f moments and levels are left out unless a method treats that shell by name."]}, "notes": ["Sm is calculated as trivalent, with its 4f electrons held in the core, so their moment and levels are left out. Its PAW file is pslibrary's, regenerated by Quantum ESPRESSO 7.5's atomic code with an added f projector that was set by agreement with VASP.", "Holding 4f in the core can leave false steps in formation energy against La and Lu, which keep it in the valence. We haven't measured them in BLYP. A frozen 4f shell overstates the lanthanides' contraction. In our r²SCAN tests against measured cells, insulators' volumes were typically 2% too large with Pr or Nd and 1 to 2% too small with Dy to Tm, against 0.5% too large with Y, La or Lu."], "structure": {"origin_choice": 2, "cell": {"a": 7.739}, "sites": [["Sm", "8a", 0.125, 0.125, 0.125], ["Rh", "16d", 0.5, 0.5, 0.5]], "relaxed_in": "BLYP", "starting_structure": "a measured one from the Crystallography Open Database", "before_relaxation": {"space_group": "Fd-3m", "origin_choice": 2, "cell": {"a": 7.54}, "sites": [["Sm", "8a", 0.125, 0.125, 0.125], ["Rh", "16d", 0.5, 0.5, 0.5]]}}, "values": {"volume_Å3_per_atom": 19.31, "density_g_per_cm3": 10.21, "formation_energy_eV_per_atom": -0.746, "band_gap_eV": 0.0, "magnetic_order_without_4f_moments": "none"}, "measured": ["Measured at an unlisted temperature: a = 7.540 Å (Zeitschrift für Metallkunde 64, 197, 1973; COD 1538084). The relaxed volume is 8.1% larger."], "notes_on_the_results": {"notes": ["Relaxed SmRh₂: space group Fd-3m, 6 atoms in the primitive cell, 19.31 Å³ per atom, 10.21 g/cm³", "Neighbours: Sm has 12 Rh at 3.21 Å and 4 Sm at 3.35 Å. Rh has 6 Rh at 2.74 Å and 6 Sm at 3.21 Å [icosahedron].", "Formation energy: −0.746 eV per atom, from rhombohedral Sm (space group R-3m) and fcc Rh (space group Fm-3m).", "Magnetism: no moments. No lower state came from starting with parallel spins. Sm's 4f moment is left out, since its 4f electrons are held in the core.", "Band gap (BLYP): none, so it is a metal. The density of states at the Fermi level, averaged over about 0.1 eV, is 0.52 per eV per atom."]}, "run_times": {"this_calculation": ["The learned potential PET-OMat, first guess at the structure, which DFT may not use (6 atoms): 7 s on 4 vCPUs (AMD EPYC).", "Our DFT code, BLYP single point, 5 runs (6 atoms): from 2 s (7×7×7 k-mesh, light settings) to 5 s (7×7×7 k-mesh, spin-polarised, light settings) on 4 vCPUs (AMD EPYC), summing to 18 s.", "Our DFT code, BLYP relaxation (6 atoms, 7×7×7 k-mesh, 7 steps): 12 s on 4 vCPUs (AMD EPYC).", "Our DFT code, BLYP single point with band energies (6 atoms, 7×7×7 k-mesh, bands at 72 k-points): 6 s on 4 vCPUs (AMD EPYC).", "Together these used 2.9 vCPU-minutes."]}}